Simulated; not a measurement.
{"step": "CH3C(O)2CHC(CH3)O* → acac* + O*", "abbreviations": {"acac": "acetylacetonate, C5H7O2"}, "face": "Ni(111)", "about": "Part of a network of reactions for the thermal atomic layer deposition of Ni on itself. The slab was cut from the crystal at rev-vdW-DF2's lattice (a = 3.497 Å), and is 6.1 Å thick, with its lowest 50% of atoms held. It's a magnet in rev-vdW-DF2, with up to 0.7 μB on an atom, and the learned potentials that proposed its structures take no spin. In rev-vdW-DF2's tests of this slab with Cl, CO and an adatom, a finer k-mesh than the energies' moved an energy of adsorption by up to 0.01 eV (0.8%), a wider cell (where the site was the same) by 0.007 eV (0.4%), and more held layers by 0.01 eV (0.6%), where the percentages are of those energies' mean size. r²SCAN+rVV10 makes the clean slab a stronger magnet than rev-vdW-DF2 does (0.81 μB an atom against 0.65), and can stand apart on it: counted from CH₄ and H₂, it puts a C atom 0.48 eV higher, against at most 0.13 on the pure metals without spin.", "method": "Plane-wave PAW DFT in our DFT code. rev-vdW-DF2 made the structures and vibrations, from starts that learned potentials proposed, and r²SCAN+rVV10, optB88-vdW and RPBE are single points on those structures. optB88-vdW is close kin to rev-vdW-DF2, so their agreement shows little, and RPBE has no dispersion, so it binds large fragments too weakly. A star marks what is adsorbed. Each fragment is alone in its cell on a clean face, where a film that grows is crowded and rough. Energies are electronic, with no zero-point energy unless they say so. The slab is Ni64, with its lowest 32 atoms held, in a cell of 0.85 nm² by 25 Å, with a dipole correction. Its k-mesh is 2×2 shifted for structures and 3×3 shifted for energies, which are extrapolated from a Gaussian smearing of 0.2 eV. Each energy had a search for lower electronic states. rev-vdW-DF2's also tested for a magnet, and the other methods have spin only where it found one. Wavenumbers are with the slab held still, so by the reduced mass the stretch of a bond to one of its atoms is too low, by up to about half where that atom is much the lighter. Reactants and products are each at their lowest found, and apart, from runs that aren't among those timed here. Atoms count as bonded within 1.22 times the sum of their covalent radii plus 0.1 Å, and hollows of different stacking aren't told apart.", "search": "The learned potential PET-MAD began 18 scans and 40 guesses with the bonds half made, and refined the lowest, which it also tried at 24 other places. Another learned potential climbed from 32 copies of the lowest tops. DFT tried 4 of the lowest paths, and a lower one may exist. Moves between sites and conformers are taken to be faster than the step. One calculator jumped between all these structures, which is the likely cause of any warning on its trajectory's energy.", "known_errors": ["Against 15 barriers of small molecules on Ru, Rh, Ir and NiAl, derived from measurements (three are those of functionals that match molecular beams, one of them RPBE), the mean absolute error was 0.41 eV (46% of the mean size) in rev-vdW-DF2, 0.50 (55%) in r²SCAN+rVV10, 0.35 (39%) in optB88-vdW and 0.16 (18%) in RPBE. On average rev-vdW-DF2 put the 7 from the gas 0.56 eV (77%) too low, the 5 splittings on the surface 0.29 eV (31%) too low and the 3 recombinations 0.28 eV (22%) too high. In rev-vdW-DF2, 29 differences between them of over 0.2 eV (0.87 on average) were 58% off, and 86% had the right sign. So rev-vdW-DF2 missed our pass mark (0.2 eV and 25%, with differences under 50% off and 85% right in sign). RPBE met it. Trends between faces are barely tested. No measured case had a halogen, a precursor or a large ligand, or was on Mo or a silicide.", "A random 162 steps were searched again on PET-MAD alone, about three times as hard and from another seed. In rev-vdW-DF2 its top was over 0.1 eV lower (about 14% of a typical barrier) in 24, and that much higher in 11. Only 10 of the lower ones were converged saddles that lead to the products, and those were at most 0.5 eV lower.", "As a test of the program alone, VASP made r²SCAN+rVV10 single points on the same structures for 1099 steps of smaller fragments without spin. Its barriers differed from our DFT code's by a mean 0.004 eV (0.6% of their mean size), and by at most 0.03."], "outcome": "The top is a saddle that was converged on DFT's forces, with a negative curvature along its mode. DFT relaxations from its two sides gave the structures before and after it. Those could stop at 0.05 eV/Å, so either may be a shelf and no true minimum.", "top_above_the_reactants_eV": {"rev-vdW-DF2": 0.07, "r²SCAN+rVV10": 0.14, "optB88-vdW": 0.07, "RPBE": 0.1, "range": "0.07 eV, of values near zero (0.07 eV without RPBE)"}, "reaction_energy_eV": {"rev-vdW-DF2": -1.05, "r²SCAN+rVV10": -0.8, "optB88-vdW": -1.03, "RPBE": -0.97, "range": "0.25 eV, 26% of their mean size (0.25 eV without RPBE)", "signs": "agree"}, "rates": {"about": "By transition-state theory, at kT/h over the highest in free energy of the top and the two sides, with no tunnelling, diffusion or count of equivalent paths. Where two fragments meet, a constant is per site, and is to be multiplied by both coverages. The adsorbate's atoms vibrate harmonically on a rigid slab, with imaginary modes and those under 50 cm⁻¹ raised to that, which understates the entropy of what is loosely bound.", "°C": [200, 300, 400], "forward": {"rev-vdW-DF2_zero_point_change_to_the_top_eV": -0.03, "rev-vdW-DF2_prefactor_over_the_top_at_300_°C_per_s": "7.6e+12", "log10_rate_constant_per_s": {"rev-vdW-DF2": [12.4, 12.5, 12.6], "r²SCAN+rVV10": [11.7, 11.9, 12.1], "optB88-vdW": [12.4, 12.5, 12.6], "RPBE": [12.0, 12.2, 12.4], "range": [0.7, 0.6, 0.5], "range_without_RPBE": [0.7, 0.6, 0.5]}}, "backward": {"rev-vdW-DF2_zero_point_change_to_the_top_eV": -0.02, "rev-vdW-DF2_prefactor_over_the_top_at_300_°C_per_s": "5.7e+12", "log10_rate_constant_per_s": {"rev-vdW-DF2": [1.0, 3.0, 4.5], "r²SCAN+rVV10": [2.9, 4.6, 5.9], "optB88-vdW": [1.1, 3.2, 4.6], "RPBE": [1.5, 3.5, 4.9], "range": [1.9, 1.6, 1.4], "range_without_RPBE": [1.9, 1.6, 1.4]}}}, "in_rev-vdW-DF2": {"apart": {"CH3C(O)2CHC(CH3)O*": "C to 1 Ni (×3); O to 2 Ni (×3)", "acac*": "C to 1 Ni (×2); O to 2 Ni (×2); C to 2 Ni", "O*": "O to 3 Ni"}, "along_the_path": {"before": {"eV_against_the_top_on_the_structures_mesh": -0.07, "parting_C9–O15_Å": 1.47, "bonded": "C to 1 Ni (×3); O to 2 Ni (×3)"}, "top": {"eV_against_the_top_on_the_structures_mesh": 0.0, "parting_C9–O15_Å": 1.74, "bonded": "C to 1 Ni (×3); O to 2 Ni (×2); O to 3 Ni"}, "after": {"eV_against_the_top_on_the_structures_mesh": -0.74, "parting_C9–O15_Å": 3.03, "bonded": "C to 1 Ni (×2); O to 1 Ni (×2); O to 3 Ni"}}, "at_the_top": {"bonds_to_the_slab_Å": {"C5–Ni(s)": [2.02], "O6–Ni(s)": [1.98, 2.06], "C7–Ni(s)": [2.12], "C9–Ni(s)": [2.35], "O14–Ni(s)": [1.97, 2.12], "O15–Ni(s)": [1.91, 1.96, 2.0]}, "own_bonds_Å": {"C1–C5": 1.51, "C5–O6": 1.35, "C5–C7": 1.45, "C7–C9": 1.53, "C9–C10": 1.51, "C9–O14": 1.34, "C9–O15": 1.74}, "bader_charge_e": -1.6, "bader_charges_e": {"C1": 0.03, "C5": 0.52, "O6": -1.03, "C7": -0.17, "C9": 0.82, "C10": 0.05, "O14": -1.08, "O15": -0.9}, "work_function_eV": {"clean": 5.33, "with_it": 4.31}, "d_band_centre_of_the_bonded_atoms_when_clean_eV": -1.46, "moment_of_the_cell_μB": {"clean": 41.45, "with_it": 41.82}, "largest_move_of_a_slab_atom_Å": 0.21, "wavenumbers_cm-1": "319i 116 119 132 164 187 210 225 229 255 279 325 367 378 423 460 500 512 568 641 802 844 924 942 976 988 1007 1104 1136 1196 1234 1337 1343 1346 1405 1418 1421 1425 2910 2948 2971 3008 3022 3026 3048", "structure_Å": "C1 0.00 0.00 2.94; H2 0.18 -1.03 2.61; H3 -0.45 -0.04 3.95; H4 0.96 0.53 3.00; C5 -0.96 0.70 2.02; O6 -2.07 0.01 1.69; C7 -0.92 2.15 1.88; H8 -0.03 2.60 2.35; C9 -2.16 3.00 2.14; C10 -2.28 3.51 3.56; H11 -3.12 4.22 3.61; H12 -2.49 2.66 4.23; H13 -1.36 4.01 3.88; O14 -3.31 2.52 1.65; O15 -1.81 4.48 1.31; Ni(s) -0.39 1.09 0.12; Ni(s) -1.71 -1.10 0.09; Ni(s) -3.04 1.01 0.18; Ni(s) -1.61 3.18 -0.13; Ni(s) -4.23 3.20 0.05; Ni(s) -0.44 5.32 0.12; Ni(s) -2.98 5.34 0.07"}}, "run_times": ["a search for a fragment's poses with the learned potential PET-MAD (79 atoms): 722 s on 16 vCPUs (AMD EPYC).", "a search for a step's saddles with the learned potential PET-MAD (79 atoms): 1,197 s on 16 vCPUs (AMD EPYC).", "rev-vdW-DF2 search for a saddle and its ends in our DFT code, with the learned potential PET-MAD choosing the steps, 2 runs (79 atoms): 2,158 to 3,943 s each on 16 vCPUs (Intel Xeon).", "rev-vdW-DF2 relaxation of a slab in our DFT code (64 atoms): 78 s on 16 vCPUs (AMD EPYC).", "rev-vdW-DF2 single point on a slab in our DFT code, with a search for lower electronic states, 3 runs (64 to 79 atoms): 123 to 237 s each on 16 vCPUs (AMD EPYC).", "r²SCAN+rVV10 single point on a slab in our DFT code, with a search for lower electronic states, 2 runs (64 to 79 atoms): 859 to 1,503 s each on 16 vCPUs (AMD EPYC, Intel Xeon).", "optB88-vdW single point on a slab in our DFT code, with a search for lower electronic states, 2 runs (64 to 79 atoms): 384 to 463 s each on 16 vCPUs (Intel Xeon).", "RPBE single point on a slab in our DFT code, with a search for lower electronic states, 2 runs (64 to 79 atoms): 187 to 468 s each on 16 vCPUs (Intel Xeon).", "searches for saddles and their ends with a learned potential, and not DFT (79 atoms): 22 s on one shared H100.", "rev-vdW-DF2 force constants of an adsorbate by finite differences in our DFT code, 3 runs (79 atoms): 646 to 2,109 s each on 16 vCPUs (AMD EPYC, Intel Xeon)."]}